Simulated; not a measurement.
{"formula": "CdNiF5", "space_group": "C2/c", "property": "relaxed structure and formation energy", "method": {"name": "r²SCAN+U (U = 2.4 eV on Ni)", "program": "dft", "known_error": "On oxides and halides with a U in our tests, it missed measured formation enthalpies by 0.03 eV per atom and volumes by 1% on average. Its competing phases and elements may have used any of our builds. Put on one zero, their energies agreed within 0.13 meV per atom in nine of ten, but about one magnetic run in fifty ended in another state."}, "notes": ["A learned potential took the relaxation's first steps, and DFT finished it. No distortion of lower symmetry was looked for, except any that an order of spins or orbitals brings, so the crystal may be unstable against one.", "The hull is built from a list of measured and predicted phases of these elements, in the same method. Most of those were relaxed by a learned potential and then loosely by DFT, which in a few left the potential's cell as it was.", "The energies of the metals with a U, and of O₂, F₂ and Cl₂, each have a shift that is fitted to measured formation enthalpies.", "In our tests on fluorides of Cr and Co, the method favoured the metal's higher valence by about 0.2 eV per metal atom, which bears on the energy above the hull.", "A label such as F1 counts that element's sites, in the structure's order.", "The formation energy is relative to hcp Cd, Ni's fitted energy and F₂'s fitted energy.", "Its gap is called direct or indirect in the zone of the magnetic cell, which is twice as large as the crystal's primitive cell and folds its bands.", "In our tests on five chlorides and bromides, the gap in r²SCAN with a U was up to 1.5 eV too narrow. We have tested no fluoride, whose gap may be several eV too narrow.", "r²SCAN+U can choose the wrong magnetic order, or give one to a crystal that really has none."], "caution": "Some of these results are doubtful; see the notes after them.", "values": {"formation_energy_eV_per_atom": -2.124, "energy_above_hull_meV_per_atom": 13, "band_gap_eV": 1.25, "gap_is_direct": false, "least_direct_gap_eV": 1.49, "density_g_per_cm3": 4.76, "volume_Å3_per_atom": 13.25, "magnetic_order": "antiferromagnetic", "kind_of_order_is_decided_in_this_method": true, "net_moment_μB_per_formula_unit": 0.0, "dimensions_of_bonding": 3, "is_polar": false, "nearest_neighbours_Å": {"Ni–F": 1.79, "Cd–F": 2.18}, "neighbours": {"Cd": "7 F (2 at 2.18, 3 at 2.26 and 2 at 2.41 Å) [distorted CdF₇ pentagonal bipyramid]", "Ni": "6 F (2 at 1.79, 2 at 1.85 and 2 at 1.98 Å) [NiF₆ octahedron, uneven bonds, angles 84 to 96°]", "F1": "2 Ni at 1.98 Å (150° apart) and 1 Cd at 2.26 Å", "F2": "1 Ni at 1.85 Å and 2 Cd at 2.26 and 2.41 Å", "F3": "1 Ni at 1.79 Å and 1 Cd at 2.18 Å (Ni–F–Cd 173°)"}, "shortest_distances_of_other_pairs_Å": {"Cd–Ni": 3.37, "Ni–Ni": 3.82, "Cd–Cd": 3.87}, "lowest_mixture_of_other_formulas": [{"formula": "CdNiF6", "space_group": "R-3", "share_of_atoms": 0.571, "formation_energy_eV_per_atom": -1.934, "structure_is_by_analogy": true}, {"formula": "CdF2", "space_group": "Fm-3m", "share_of_atoms": 0.214, "formation_energy_eV_per_atom": -2.509, "structure_is_from": "the Materials Project"}, {"formula": "NiF2", "space_group": "P4_2/mnm", "share_of_atoms": 0.214, "formation_energy_eV_per_atom": -2.309, "structure_is_from": "the Materials Project"}], "energy_above_that_mixture_meV_per_atom": 13}, "structure": {"cell": {"a": 8.814, "b": 6.155, "c": 7.639, "beta": 116.45}, "sites": [["Cd", "4e", 0, 0.4513, 0.25], ["Ni", "4a", 0, 0, 0], ["F", "4e", 0, 0.0837, 0.25], ["F", "8f", 0.0243, 0.2947, 0.9748], ["F", "8f", 0.2245, 0.0344, 0.6228]], "relaxed_in": "r²SCAN+U (U = 2.4 eV on Ni)", "before_relaxation": {"source": "a guess, made by putting other elements into another crystal's structure, and relaxing or resizing it with learned potentials", "space_group": "C2/c", "cell": {"a": 8.822, "b": 6.224, "c": 7.608, "beta": 115.95}, "sites": [["Cd", "4e", 0, 0.45, 0.25], ["Ni", "4a", 0, 0, 0], ["F", "4e", 0, 0.0756, 0.25], ["F", "8f", 0.0143, 0.2989, 0.974], ["F", "8f", 0.2293, 0.0195, 0.6195]]}}, "notes_on_the_results": {"notes": ["Through its 7 F, Cd shares edges with 2 Cd and 2 Ni, and corners with 4 Ni. Through its 6 F, Ni shares edges with 2 Cd, and corners with 4 Cd and 2 Ni (Ni–F–Ni 150°).", "Another structure of this formula, one built by analogy with a form of CdMnF₅, in space group P2_1/c, lies 1 meV per atom above the crystal, which counts as a tie, and has nearly the same volume.", "The relaxed crystal is itself among the listed phases, one built by analogy.", "Occupations of the d shells' natural orbitals, out of 1 for each spin, with U = 2.4 eV on Ni: Ni, majority 1.00 × 3, 0.99, 0.47 and minority 1.00 × 3, 0.30, 0.19.", "The electrons with a U may settle in several states, and this is the lowest that a search found in this cell."]}, "run_times": {"relaxation_and_ground_state": ["The learned potential PET-OMat, first guess at the structure, which DFT may not use (14 atoms): 9 s on 4 vCPUs (AMD EPYC).", "r²SCAN+U single point, 11 runs: from 12 s (14 atoms, 75 k-points, light settings) to 54 s (28 atoms, 16 k-points, spin-polarised, light settings) on 4 vCPUs (Intel Xeon), summing to 6.7 min.", "r²SCAN+U single point, 10 runs (spin-polarised): from 7 s (28 atoms, 32 k-points, light settings) to 31 s (14 atoms, 245 k-points) on 16 vCPUs, summing to 3.2 min.", "r²SCAN+U search for the lowest filling of the orbitals, 3 runs (spin-polarised, light settings): from 59 s (28 atoms, 8 k-points) to 11 min (14 atoms, 16 k-points) on 4 vCPUs (Intel Xeon), summing to 22 min.", "r²SCAN+U relaxation, 2 runs (spin-polarised): 28 s (28 atoms, 30 k-points, 7 steps) and 49 s (14 atoms, 245 k-points, 9 steps) on 16 vCPUs (Intel Xeon).", "r²SCAN+U single point with band energies, 3 runs (28 atoms, 120 k-points, spin-polarised): from 34 s (bands at 9 k-points) to 71 s (bands at 85 k-points) on 16 vCPUs (Intel Xeon), summing to 2.4 min.", "Together these used 3.8 vCPU-hours."]}}